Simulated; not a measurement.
{"about": "The threshold displacement energy is the least kinetic energy that one atom of a crystal has to be given for a defect to be left behind. It decides which ions and electrons damage the crystal in plasma etching, ion implantation and electron microscopy, and it depends strongly on the direction of the kick.", "case": "As, bonded to 4 Al, in AlAs (zinc blende structure), kicked in one direction (random direction 5, along [0.75 0.4 1], 54° from pointing at a bonded neighbour)", "series": ["Displacing As, bonded to 4 Al, in AlAs (zinc blende structure), as the kick's direction (indexed in cubic axes) changes", "Displacing an atom X, bonded to 4 A, in crystals AX of the zinc blende structure, with the kick's direction fixed (random direction 5, along [0.75 0.4 1], 54° from pointing at a bonded neighbour), as the crystal changes"], "method": "Born–Oppenheimer molecular dynamics in r²SCAN, in VASP (plane waves to 300 eV, the PAW files Al, As, one mean-value k-point, no spin, and Gaussian smearing of 0.1 eV), in a cell of 144 atoms at the lattice constants of r²SCAN. One atom of the relaxed crystal is given the kick, and our own velocity Verlet integrator moves the atoms on VASP's forces. Friction on the half of the atoms that lie farthest from the kick stands in for the rest of the crystal. A trajectory ends once every atom is back on a site of its own element, though not necessarily its first one, or once the damage has stopped changing. What is left is then relaxed, and counts as damage if an atom is still out of place and the cell lies over 0.5 eV above the perfect one. The kick is raised in strides of 20%, or more while no atom gets far, and the first stride that leaves damage is halved. Where an atom first went over 1.8 bonds and came back, at under two thirds of the threshold, the kicks 9.5% on either side are tried too.", "limits": "The nuclei are classical and start at rest, with no thermal or zero-point motion, which would blur the threshold. The electrons stay in their lowest state without spin, so excited states and doping play no part. The cell as a whole is neutral, though a vacancy and an interstitial in it can take opposite charges. Damage counts as lasting if it's still there at the end, however small the barrier to its healing, so much of it may not survive at room temperature. A stronger kick doesn't always leave more damage, and a narrow window of damage can be missed between the kicks that were tried, or below them.", "tests_of_the_method": "The cell's size, the friction and the rules for ending a trajectory were tested without DFT, on 180 thresholds in eight classical models of Si, diamond, SiC, GaN, CdTe, quartz and MgO, against longer runs in cells of about 4,000 atoms with no friction, and with the damage relaxed in both. Of the thresholds for any damage, 60% were the same and 86% within 20%, but 8% differed by over a factor of 1.5, and those for a vacancy and an interstitial did about as well. In the same models a search in steps of 9.5% found a lower window of damage in a tenth of the cases, a median 30% lower. The PAW files' errors at short range are from two free atoms' energy in r²SCAN, in VASP at 400 eV, less that with all electrons, in PySCF. Of 24 relaxed vacancy–interstitial pairs that were drawn at random (in Al2O3, AlN, GaAs, Ge, MgO, Si3N4, SiC, SiGe, SiO2), and run for 0.5 ps at about 250 K, 24 lasted. ", "lab_check": "In tetrahedral semiconductors this method passed its check against measurements. It sets r²SCAN's least threshold for a vacancy and an interstitial, over 10 to 16 directions, against one study's least threshold for each atom, as measured by irradiation with electrons: Si in Si, 10.4 against 12.9 eV (−19%, Loferski and Rappaport, Phys. Rev. 111, 432 (1958)); Ge in Ge, 9.52 against 14.5 eV (−34%, Loferski and Rappaport, Phys. Rev. 111, 432 (1958)); C in diamond, 31.1 against 35 eV (−11%, Phys. Rev. B 14, 3690 (1976)); C in SiC (3C), 18 against 21 eV (−14%, Limoge, C. R. Physique 9, 370 (2008)); As in GaAs, 10.4 against 10 eV (+4%, Barry et al., IEEE Trans. Nucl. Sci. 37, 1726 (1990)); P in InP, 10.4 against 8 eV (+30%, Massarani and Bourgoin, Phys. Rev. B 34, 2470 (1986)); Ga in GaN, 23.7 against 19 eV (+25%, IEEE Trans. Nucl. Sci. (2002)). The median error is 19%, against a pass mark of 25%. Of the 13 pairs whose measured values differ by a factor of 1.5 or more, 11 are in the right order, against a mark of 80%, and the error in their log ratios is 32% of those ratios' size, against a mark of 50%. Our rule for an empty site was changed after InP's first results had been seen. That is 7 of the 14 atoms that were planned, and the rest were left out for their cost and their little use in chips. Indium in InP wasn't among them, as its two measurements disagree (3 to 4 eV, and 6.7), but our 10.4 eV is at least 55% over both, and with 6.7 the pairs' order would just miss its mark. Our damage may be among any element and has to last only a picosecond or less, whereas a measurement is put down to one element, and sees only defects that last far longer.", "crystal_in_r²SCAN": {"name": "AlAs (zinc blende structure)", "axes_in_which_directions_are_indexed_Å": {"a": [5.676, 0.0, 0.0], "b": [0.0, 5.676, 0.0], "c": [0.0, 0.0, 5.676]}, "volume_per_atom_Å³": 22.86, "masses_Da": {"Al": 26.98, "As": 74.92}, "shortest_distance_between_the_supercell's_images_Å": 16.5, "the_struck_atom's_bonds_Å": {"Al": [2.46, 2.46, 2.46, 2.46]}, "the_struck_atom's_Bader_charge": -1.98, "mean_Bader_charges": {"Al": 1.98, "As": -1.98}}, "direction": {"name": "random direction 5, along [0.75 0.4 1], 54° from pointing at a bonded neighbour", "unit_vector": [0.57, 0.306, 0.762], "atoms_near_its_line": [{"element": "Al", "ahead_Å": 0.16, "aside_Å": 2.45}, {"element": "Al", "ahead_Å": 0.71, "aside_Å": 2.35}, {"element": "Al", "ahead_Å": 1.46, "aside_Å": 1.98}, {"element": "As", "ahead_Å": 3.78, "aside_Å": 1.35}, {"element": "Al", "ahead_Å": 4.49, "aside_Å": 1.41}]}, "threshold_displacement_energy_in_r²SCAN": {"for_any_lasting_damage": {"eV": 16.4, "between_eV": [15.7, 17.2]}, "for_a_vacancy_and_an_interstitial": {"eV": 16.4, "between_eV": [15.7, 17.2]}, "about": "Each is the middle of the two kicks that it lies between. The second needs an empty site: one that is left over when as many sites as possible are each given an atom of their own, within 0.8 of their shortest bond, or 0.65 for an atom of another element that has a nearer site. The second is usually sought up to three times the first, or 153 eV. The first also counts switched bonds and swapped atoms, if they cost over 0.5 eV. Either counts damage among any of the crystal's elements, and not only the struck one."}, "kicks_tried_in_r²SCAN": [{"kick_eV": 6.91, "outcome": "no damage: the crystal healed", "farthest_move_of_the_struck_atom_Å": 1.98, "most_kinetic_energy_of_another_atom_eV": 2.2, "fs": 354, "steps": 85, "drift_in_energy_as_percent_of_the_kick": 0.6}, {"kick_eV": 8.29, "outcome": "no damage: the crystal healed", "farthest_move_of_the_struck_atom_Å": 2.24, "most_kinetic_energy_of_another_atom_eV": 2.2, "fs": 399, "steps": 98, "drift_in_energy_as_percent_of_the_kick": 0.7}, {"kick_eV": 9.95, "outcome": "no damage: the crystal healed", "farthest_move_of_the_struck_atom_Å": 2.6, "most_kinetic_energy_of_another_atom_eV": 2.3, "fs": 415, "steps": 103, "drift_in_energy_as_percent_of_the_kick": 0.5}, {"kick_eV": 11.9, "outcome": "no damage: the crystal healed as it was relaxed", "farthest_move_of_the_struck_atom_Å": 3.45, "most_kinetic_energy_of_another_atom_eV": 1.1, "fs": 498, "steps": 113, "drift_in_energy_as_percent_of_the_kick": -0.3}, {"kick_eV": 14.3, "outcome": "no damage: the crystal healed", "farthest_move_of_the_struck_atom_Å": 4.28, "most_kinetic_energy_of_another_atom_eV": 2.4, "fs": 787, "steps": 183, "drift_in_energy_as_percent_of_the_kick": -0.7}, {"kick_eV": 15.7, "outcome": "no damage: the crystal healed, after 2 As atoms had changed places", "farthest_move_of_the_struck_atom_Å": 5.49, "most_kinetic_energy_of_another_atom_eV": 2.0, "fs": 688, "steps": 158, "drift_in_energy_as_percent_of_the_kick": -0.7}, {"kick_eV": 17.2, "outcome": "damage (empty sites: 1 As; atoms between sites or sharing one: 1 Al and 1 As)", "farthest_move_of_the_struck_atom_Å": 6.08, "most_kinetic_energy_of_another_atom_eV": 2.0, "stored_energy_eV": 7.93, "fs": 991, "steps": 221, "drift_in_energy_as_percent_of_the_kick": -0.7}], "course_of_the_weakest_damaging_kick_in_r²SCAN": {"kick_eV": 17.2, "columns": ["fs", "the struck atom's distance from its site, Å", "its kinetic energy, eV", "the cell's potential energy, eV"], "rows": [[6.4, 0.42, 16.43, 0.76], [8.13, 0.53, 16.05, 1.13], [13.45, 0.87, 14.72, 2.32], [19.02, 1.2, 13.43, 3.3], [26.86, 1.65, 11.73, 4.72], [40.01, 2.31, 8.02, 8.36], [60.27, 3.07, 3.94, 9.94], [92.13, 3.9, 2.12, 11.3], [134.41, 4.71, 1.11, 13.86], [201.93, 5.39, 1.04, 12.8], [304.2, 6.0, 0.12, 12.44], [450.29, 5.27, 0.05, 11.86], [674.3, 5.1, 0.04, 11.07]], "highest_potential_energy": {"eV": 14.28, "as_percent_of_the_kick": 83, "fs": 149.0, "the_struck_atom's_distance_from_its_site_Å": 4.91}, "most_kinetic_energy_of_another_atom": {"element": "As", "eV": 2.02, "fs": 67.5}, "closest_approaches_Å": {"Al–Al": 2.46, "Al–As": 2.11, "As–As": 2.1}, "error_of_the_PAW_files_for_two_free_atoms_that_close_as_percent_of_the_kick": {"As–As": -0.1}}, "what_it_leaves_in_r²SCAN": {"kick_eV": 17.2, "the_struck_atom_ends": "sharing a site of Al with an atom of Al, 5.6 Å from its start", "empty_sites": [{"element": "As", "from_the_struck_atom's_site_Å": 0.0}], "atoms_out_of_place": 2, "those_atoms": [{"atom": "the struck As (number 1)", "moved_Å": 5.57, "nearest_site": "Al", "from_that_site_Å": 1.39, "from_the_nearest_empty_site_or_its_periodic_image_Å": 5.57, "shares_that_site_with_number": 84, "neighbours_Å": [["Al", 2.35], ["As", 2.43], ["As", 2.47]]}, {"atom": "another Al (number 84)", "moved_Å": 1.17, "nearest_site": "Al", "from_that_site_Å": 1.17, "from_the_nearest_empty_site_or_its_periodic_image_Å": 3.92, "shares_that_site_with_number": 1, "neighbours_Å": [["As", 2.35], ["As", 2.37], ["As", 2.46], ["Al", 2.84], ["Al", 2.91]]}], "atoms_that_took_a_like_atom's_site": 0, "stored_energy_eV": 7.93, "stored_as_percent_of_the_kick": 46}, "energies_by_method": {"about": "Single points in VASP, without spin, on the r²SCAN structures from the kick of 17.2 eV, each less the perfect cell's energy in the same method. They show how far the methods agree on the energies behind the threshold, and aren't thresholds themselves.", "potential_energy_of_its_highest_frame": {"r²SCAN": {"eV": 14.28}, "PBEsol": {"eV": 11.94, "percent_over_r²SCAN": -16.4}, "RPBE": {"eV": 12.58, "percent_over_r²SCAN": -11.9}, "HSE06": {"eV": 14.24, "percent_over_r²SCAN": -0.3}, "with_other_settings": {"r²SCAN on four k-points": {"eV": 14.26, "percent_over_r²SCAN": -0.2}}, "the_methods_agree_on_its_sign": true}, "energy_stored_in_the_relaxed_damage": {"r²SCAN": {"eV": 7.93}, "PBEsol": {"eV": 6.62, "percent_over_r²SCAN": -16.5}, "RPBE": {"eV": 6.89, "percent_over_r²SCAN": -13.0}, "HSE06": {"eV": 7.79, "percent_over_r²SCAN": -1.7}, "with_other_settings": {"r²SCAN on four k-points": {"eV": 7.91, "percent_over_r²SCAN": -0.3}}, "the_methods_agree_on_its_sign": true}, "spin": "In r²SCAN, a start from parallel moments on the atoms around the damage finds no lower state with spin."}, "projectiles_from_r²SCAN's_threshold_for_any_damage": {"about": "The least energy with which each could hand a free atom of this element 16.4 eV, in one head-on collision. These aren't a real ion's thresholds: it loses energy on its way in and pushes on several atoms at once, but in a compound can hand on more by way of another element's atom.", "ions_eV": {"H": 313.0, "He": 85.2, "B": 37.2, "F": 25.4, "Ar": 18.1, "As": 16.4, "Xe": 17.7}, "electron_keV": 402.0}, "structures": {"about": "Lengths are in Å, positions are Cartesian, and atoms are counted from 0.", "primitive_cell": {"symbols": ["Al", "As"], "cell": [[0.0, 2.8381, 2.8381], [2.8381, 0.0, 2.8381], [2.8381, 2.8381, 0.0]], "positions": [[0.0, 0.0, 0.0], [1.4191, 1.4191, 1.4191]]}, "struck_atom_of_the_primitive_cell": 1, "supercell_in_primitive_vectors": [[-5, 2, 2], [-2, 5, -1], [2, 1, -5]], "struck_atom_of_the_supercell": {"number": 1, "starts_at": [15.61, -9.933, -1.419]}, "supercell_after_the_kick_of_17.2_eV": {"symbols": ["Al", "As", "Al", "As", "Al", "As", "Al", "As", "Al", "As", "Al", "As", "Al", "As", "Al", "As", "Al", "As", "Al", "As", "Al", "As", "Al", "As", "Al", "As", "Al", "As", "Al", "As", "Al", "As", "Al", "As", "Al", "As", "Al", "As", "Al", "As", "Al", "As", "Al", "As", "Al", "As", "Al", "As", "Al", "As", "Al", "As", "Al", "As", "Al", "As", "Al", "As", "Al", "As", "Al", "As", "Al", "As", "Al", "As", "Al", "As", "Al", "As", "Al", "As", "Al", "As", "Al", "As", "Al", "As", "Al", "As", "Al", "As", "Al", "As", "Al", "As", "Al", "As", "Al", "As", "Al", "As", "Al", "As", "Al", "As", "Al", "As", "Al", "As", "Al", "As", "Al", "As", "Al", "As", "Al", "As", "Al", "As", "Al", "As", "Al", "As", "Al", "As", "Al", "As", "Al", "As", "Al", "As", "Al", "As", "Al", "As", "Al", "As", "Al", "As", "Al", "As", "Al", "As", "Al", "As", "Al", "As", "Al", "As", "Al", "As", "Al", "As"], "cell": [[11.3525, -8.5144, -8.5144], [11.3525, -8.5144, 8.5144], [-11.3525, -8.5144, 8.5144]], "positions": [[14.45, -11.06, -2.82], [18.12, -9.08, 3.48], [14.19, -14.15, -0.01], [15.55, -12.76, 1.48], [14.21, -17.01, 2.84], [15.61, -15.6, 4.27], [17.02, -14.18, 2.85], [18.47, -12.76, 4.24], [14.19, -19.85, 5.67], [15.61, -18.45, 7.1], [8.5, -8.5, -5.67], [9.94, -7.1, -4.26], [8.51, -11.34, -2.85], [9.92, -9.93, -1.43], [11.37, -8.52, -2.85], [12.89, -7.28, -1.38], [8.52, -14.19, -0.01], [9.92, -12.77, 1.41], [11.35, -11.35, -0.03], [12.73, -9.97, 1.43], [8.44, -17.05, 2.83], [9.85, -15.68, 4.27], [11.25, -14.27, 2.83], [12.59, -12.93, 4.33], [13.91, -11.56, 2.86], [15.19, -10.14, 4.32], [8.43, -19.86, 5.73], [9.97, -18.46, 7.06], [11.37, -17.04, 5.65], [12.78, -15.63, 7.1], [14.19, -14.2, 5.69], [15.63, -12.72, 7.04], [8.4, -22.58, 8.53], [10.01, -21.35, 9.92], [5.67, -8.52, -2.84], [7.09, -7.09, -1.43], [2.85, -14.2, -0.04], [4.26, -12.8, 1.41], [5.68, -11.37, -0.01], [7.08, -9.93, 1.43], [8.5, -8.52, 0.0], [9.92, -7.1, 1.42], [2.85, -17.01, 2.79], [4.26, -15.65, 4.25], [5.67, -14.22, 2.84], [7.07, -12.79, 4.26], [8.5, -11.36, 2.84], [9.9, -9.93, 4.27], [11.32, -8.52, 2.84], [12.69, -7.07, 4.27], [5.39, -17.31, 5.69], [6.93, -15.78, 7.07], [8.4, -14.28, 5.69], [9.84, -12.84, 7.11], [11.26, -11.39, 5.7], [12.65, -9.94, 7.13], [5.27, -19.41, 8.76], [7.43, -18.56, 9.82], [8.61, -16.96, 8.43], [9.99, -15.6, 9.92], [0.02, -11.35, 0.0], [1.44, -9.95, 1.43], [2.85, -8.52, 0.02], [4.26, -7.06, 1.42], [5.66, -5.66, -0.04], [7.11, -4.27, 1.37], [0.05, -14.24, 2.84], [1.46, -12.83, 4.27], [2.85, -11.38, 2.84], [4.26, -9.93, 4.25], [5.67, -8.48, 2.85], [7.07, -7.04, 4.28], [2.85, -14.27, 5.7], [4.26, -12.79, 7.1], [5.66, -11.36, 5.68], [7.08, -9.93, 7.09], [8.48, -8.48, 5.68], [9.83, -7.02, 7.11], [3.07, -17.31, 8.55], [4.05, -15.43, 9.86], [5.69, -14.22, 8.51], [7.1, -12.78, 9.93], [8.49, -11.35, 8.51], [9.91, -9.93, 9.95], [4.71, -17.47, 10.86], [7.4, -15.42, 12.87], [0.02, -5.66, -0.02], [1.43, -4.24, 1.4], [2.83, -2.82, -0.04], [4.27, -1.42, 1.38], [-2.67, -11.43, 2.89], [-1.31, -9.95, 4.3], [0.05, -8.52, 2.85], [1.45, -7.07, 4.26], [2.85, -5.64, 2.85], [4.26, -4.2, 4.26], [-2.83, -14.19, 5.67], [-1.36, -12.83, 7.09], [0.08, -11.39, 5.7], [1.45, -9.93, 7.12], [2.85, -8.5, 5.68], [4.26, -7.06, 7.1], [5.68, -5.57, 5.73], [6.88, -4.01, 7.25], [0.07, -14.29, 8.5], [1.34, -12.73, 9.93], [2.85, -11.36, 8.53], [4.26, -9.93, 9.93], [5.67, -8.5, 8.51], [7.08, -7.08, 9.94], [2.71, -14.11, 11.39], [4.24, -12.77, 12.76], [5.67, -11.36, 11.35], [7.08, -9.94, 12.76], [2.68, -17.03, 14.21], [4.24, -15.66, 15.55], [-0.09, 0.04, 0.01], [1.43, 1.41, 1.37], [-2.69, -5.57, 2.77], [-1.34, -4.19, 4.27], [0.06, -2.79, 2.83], [1.47, -1.38, 4.24], [-5.67, -11.27, 5.57], [-4.21, -9.91, 7.05], [-2.66, -8.48, 5.75], [-1.28, -7.02, 7.15], [0.12, -5.58, 5.69], [1.57, -4.09, 7.06], [-2.81, -11.38, 8.47], [-1.46, -9.92, 9.92], [0.04, -8.52, 8.55], [1.43, -7.07, 9.95], [-2.85, -14.18, 11.35], [-1.48, -12.74, 12.8], [-0.06, -11.32, 11.36], [1.43, -9.93, 12.74], [-0.07, -14.16, 14.2], [1.42, -12.77, 15.59], [-5.71, -5.7, 5.64], [-4.26, -4.28, 7.07], [-5.67, -8.53, 8.48], [-4.27, -7.1, 9.9], [-5.67, -11.38, 11.3], [-4.32, -9.97, 12.77]]}}, "run_times": ["r²SCAN relaxation of the crystal's own cell in VASP (2 atoms): 82 s on 16 vCPUs (AMD EPYC).", "r²SCAN relaxation in VASP (144 atoms): 233 s on 32 vCPUs (Intel Xeon).", "a leg of a r²SCAN trajectory in VASP, 11 runs (144 atoms): 376 to 3,660 s each on 32 vCPUs (AMD EPYC, Intel Xeon).", "r²SCAN relaxation after a trajectory, in VASP, 2 runs (144 atoms): 439 to 521 s each on 32 vCPUs (AMD EPYC, Intel Xeon).", "single points in VASP (r²SCAN, PBEsol, RPBE), 3 runs (144 atoms): 126 to 178 s each on 32 vCPUs (AMD EPYC, Intel Xeon).", "single point in VASP (r²SCAN), 4 runs (144 atoms): 133 to 510 s each on 32 vCPUs (AMD EPYC, Intel Xeon).", "single points in VASP (r²SCAN, HSE06), 3 runs (144 atoms): 1,051 to 1,567 s each on 32 vCPUs (AMD EPYC, Intel Xeon).", "r²SCAN single point in VASP, with Bader's charges by critic2 (144 atoms): 220 s on 32 vCPUs (AMD EPYC)."]}